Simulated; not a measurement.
{"formula": "Sr4IrO6", "space_group": "R-3c", "property": "relaxed structure and formation energy", "method": {"name": "r²SCAN", "program": "Our DFT code, and our DFT code for spin–orbit coupling, in r²SCAN's locally collinear form", "known_error": "On oxides and halides in our tests, it missed measured formation enthalpies by 0.07 eV per atom and volumes by 1% on average. Its competing phases and elements may have used one too. Put on one zero, their energies agreed within 0.13 meV per atom in nine of ten, but about one magnetic run in fifty ended in another state."}, "notes": ["A learned potential took the relaxation's first steps, and DFT finished it. No distortion of lower symmetry was looked for, except any that an order of spins or orbitals brings, so the crystal may be unstable against one.", "The values with spin–orbit coupling rest on a further run, with no atom moved and the spins started along c. All the others leave it out. In our tests on six compounds, our DFT code and VASP differed by 0.01 eV per atom on average in the coupling's effect on the formation energy.", "The hull is built from a list of measured and predicted phases of these elements, in the same method. Most of those were relaxed by a learned potential and then loosely by DFT, which in a few left the potential's cell as it was.", "In our tests the cohesive energies of 22 transition metals missed by 0.4 eV per atom on average, and a compound carries its elements' errors in proportion.", "A label such as Sr1 counts that element's sites, in the structure's order.", "The formation energy is relative to fcc Sr (ferromagnetic in r²SCAN, unlike the real metal; the moments lower that metal by about 8 meV per Sr atom), fcc Ir and O₂ molecules.", "Our list of phases has no other structure of this formula, so none was compared.", "Its two gaps alone don't show whether spin–orbit coupling has inverted the bands.", "The magnetic orders were compared without spin–orbit coupling, which is strong on Ir, and can change which is lowest.", "r²SCAN can choose the wrong magnetic order, or give one to a crystal that really has none."], "caution": "Some of these results are doubtful; see the notes after them.", "values": {"formation_energy_eV_per_atom": -2.502, "energy_above_hull_meV_per_atom": 0, "cohesive_energy_eV_per_atom": 5.35, "band_gap_eV": 0.15, "gap_is_direct": false, "least_direct_gap_eV": 0.2, "density_g_per_cm3": 6.51, "volume_Å3_per_atom": 14.81, "magnetic_order": "ferromagnetic", "kind_of_order_is_decided_in_this_method": false, "net_moment_μB_per_formula_unit": 1.0, "formation_energy_with_spin_orbit_eV_per_atom": -2.517, "band_gap_with_spin_orbit_eV": 0.38, "dimensions_of_bonding": 3, "is_polar": false, "nearest_neighbours_Å": {"Ir–O": 2.06, "Sr–O": 2.46}, "neighbours": {"Sr1": "6 O at 2.46 Å [distorted SrO₆ trigonal prism]", "Sr2": "8 O (2 at 2.59, 4 at 2.62 and 2 at 2.78 Å)", "Ir": "6 O at 2.06 Å [IrO₆ octahedron]", "O": "1 Ir at 2.06 Å and 5 Sr at 2.46 to 2.78 Å"}, "shortest_distances_of_other_pairs_Å": {"Sr–Ir": 2.96, "Sr–Sr": 3.57}, "lowest_mixture_of_other_formulas": [{"formula": "Sr3IrO6", "space_group": "P1", "share_of_atoms": 0.606, "formation_energy_eV_per_atom": -2.306, "structure_is_by_analogy": true}, {"formula": "SrO", "space_group": "Fm-3m", "share_of_atoms": 0.364, "formation_energy_eV_per_atom": -2.976, "structure_is_from": "the Materials Project"}, {"formula": "Ir", "share_of_atoms": 0.03}], "energy_above_that_mixture_meV_per_atom": -22}, "measured": ["Measured at an unlisted temperature: a = 9.734 Å and c = 11.892 Å (Powell et al., Acta Crystallographica C, 1993; COD 2001660). The relaxed volume is 0.2% larger. In the measured cell, the relaxed fractional coordinates put every atom within 0.01 Å of its measured place.", "Measured: volume 14.79 Å³/atom (diffraction)."], "structure": {"cell": {"a": 9.759, "c": 11.85}, "sites": [["Sr", "6a", 0, 0, 0.25], ["Sr", "18e", 0.3659, 0, 0.25], ["Ir", "6b", 0, 0, 0], ["O", "36f", 0.0269, 0.1846, 0.4008]], "relaxed_in": "r²SCAN", "before_relaxation": {"source": "a measured one from the Crystallography Open Database", "space_group": "R-3c", "cell": {"a": 9.734, "c": 11.892}, "sites": [["Sr", "6a", 0, 0, 0.25], ["Sr", "18e", 0.3655, 0, 0.25], ["Ir", "6b", 0, 0, 0], ["O", "36f", 0.0268, 0.184, 0.4011]]}}, "notes_on_the_results": {"notes": ["Through its 6 O, Sr1 shares faces with 2 Ir, edges with 9 Sr, and corners with 6 Sr (Sr–O–Sr 169°). Through its 8 O, Sr2 shares faces with 4 Sr and 2 Ir, edges with 7 Sr, and corners with 6 Sr and 2 Ir. Through its 6 O, Ir shares faces with 8 Sr, and corners with 6 Sr.", "The relaxed crystal is itself among the listed phases, one from the Materials Project, and the Materials Project or the COD lists a sample in its space group.", "The magnetic order is undecided, since the lowest states are too close to rank with confidence.", "The gap depends on the order: in r²SCAN and on the same k-points, another state, with opposed spins and no net moment, has a gap that is 0.13 eV wider.", "A distortion to a lower symmetry strains the crystal by up to 0.9% and shifts atoms by up to 0.04 Å, which is averaged out in the structure that is given. Before that averaging, Ir has 6 O (2 at 2.03, 2 at 2.05 and 2 at 2.09 Å).", "The band gap is indirect, from a point near k = (0, 0.71, 0.38) to a point near k = (0.4, 0, 0.6). Both edges of the gap belong to the minority spin. The least direct gap within one spin lies at a point near k = (0, 0.61, 0.28). Here k is in the reciprocal axes of the conventional cell.", "Without a U, the gap in r²SCAN of a compound with moments on an open d shell can be several times too narrow.", "Spin–orbit coupling takes its largest spin moment from 0.47 to 0.12 μB.", "The two runs' gaps are 0.38 eV with the coupling and 0.17 eV without it. The gap with the coupling is given as it stands, so its difference from the ground state's own gap includes the change of PAW data. With the coupling, single spins ended up to 76° from their starting order and axis, so its changes include that.", "With spin–orbit coupling, Ir's spin density can point many ways within each atom, and r²SCAN has no unique form for that. The run with it takes the locally collinear form, which follows the spin's direction at each point. The gap and Ir's spin can depend strongly on that choice, and on the code. The projected form, which is our DFT code's default and takes only the spin along one axis, tends to give narrower gaps, and the multicollinear form wider ones. None is known to be the most accurate. We haven't tested this form's energies or densities of states against another code."]}, "run_times": {"relaxation_and_ground_state": ["The learned potential PET-MAD, first guess at the structure, which DFT may not use (22 atoms): 10 s on 4 vCPUs (Intel Xeon).", "Our DFT code, r²SCAN single point, 3 runs (22 atoms): from 12 s (108 k-points, light settings) to 17 s (32 k-points, spin-polarised) on 4 vCPUs (AMD EPYC), summing to 41 s.", "Our DFT code, r²SCAN single point, 25 runs (spin-polarised): from 5 s (22 atoms, 100 k-points, light settings) to 91 s (88 atoms, 32 k-points, light settings) on 16 vCPUs, summing to 12 min.", "Our DFT code, r²SCAN relaxation, 7 runs (spin-polarised): from 15 s (22 atoms, 128 k-points, 5 steps) to 2.8 min (88 atoms, 24 k-points, 6 steps) on 16 vCPUs (AMD EPYC), summing to 7.5 min.", "Our DFT code, r²SCAN single point with band energies, 3 runs (22 atoms, 128 k-points, spin-polarised): from 22 s (bands at 22 k-points) to 40 s (bands at 131 k-points) on 16 vCPUs (AMD EPYC), summing to 87 s.", "Our DFT code, r²SCAN single point with band energies (22 atoms, 36 k-points, bands at 18 k-points, spin-polarised): 25 s on 16 vCPUs (Intel Xeon).", "Our DFT code, r²SCAN+SOC single point with band energies (22 atoms, 36 k-points, bands at 18 k-points, with a search for the band edges over many further k-points): 5.0 min on 16 vCPUs (Intel Xeon).", "Together these used 7.2 vCPU-hours."]}}